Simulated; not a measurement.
{"formula": "Mg2CrN3", "space_group": "Cmc2_1", "property": "spontaneous polarisation and its reversal", "method": {"name": "r²SCAN, with a search for a non-polar structure from which the Berry phase could be followed, at 0 K", "program": "The DFT code, with our own scripts for that search", "known_error": "The error of these figures isn't known, since our tests against measurement counted no such run."}, "notes": ["The search went on to far references, which take a large shear, or a shift of over 1.2 Å for some atom or 0.56 Å as a root mean square.", "Of five far references that were found, DFT was given only the two that a learned potential, PET-OMat, chose after relaxing each itself. No value here is the potential's.", "References were sought only in the crystal's primitive cell. An antipolar order that needs a larger cell wasn't tried, and could lie far lower, even below the crystal.", "The remaining notes are on the crystal's structure and ground state.", "r²SCAN can choose the wrong magnetic order, or give one to a crystal that really has none."], "caution": "Some of these results are doubtful; see the notes after them.", "structure": {"cell": {"a": 9.978, "b": 5.821, "c": 4.83}, "sites": [["Mg", "8b", 0.1625, 0.17, 0], ["Cr", "4a", 0, 0.3279, 0.4841], ["N", "4a", 0, 0.3716, 0.1079], ["N", "8b", 0.1492, 0.1844, 0.555]], "relaxed_in": "r²SCAN", "starting_structure": "a calculated one from the Materials Project"}, "values": {"spontaneous_polarisation_μC_per_cm2": null, "switching_barrier_upper_bound_meV_per_atom": null, "polar_well_depth_upper_bound_meV_per_atom": null, "ideal_switching_field_upper_bound_MV_per_cm": null}, "ground_state": {"method": "r²SCAN", "program": "dft", "energy_above_hull_meV_per_atom": 26, "magnetic_order": "ferromagnetic"}, "notes_on_the_results": {"notes": ["No polarisation or barrier is given. The reference is a non-polar structure halfway to the reversed crystal, but it came out with no gap, or one under 0.15 eV, which in a magnet may be a failing of the calculation. Each atom is taken straight to a nearby place of its kind in the reversed copy, so routes on which a group turns far, and most on which layers slide, aren't tried.", "Relaxed with its symmetry held, the reference has space group Cmcm, and came out 35.3 meV per atom above the crystal.", "With its own axes and origin, it has a = 10.288 Å, b = 6.02 Å and c = 4.276 Å, with Mg at 8g (0.1643, 0.1691, 0.25), Cr at 4c (0, 0.6727, 0.25), N at 4c (0, 0.3685, 0.25) and N at 8g (0.1492, 0.8169, 0.25).", "This reference did relax, but we give no depth for the polar well where a calculation on its route failed or is in doubt.", "A far one, in space group P-1, lies 152 meV per atom above the crystal. It gives no polarisation, since it came out with no gap, or one under 0.15 eV, which in a magnet may be a failing of the calculation.", "The remaining notes are on the crystal's structure and ground state.", "Calculated moments can open a gap as narrow as this crystal's in one that is really a metal, as r²SCAN's do in TaSe₂, though a real gap may also be wider."]}, "run_times": {"this_property": ["r²SCAN relaxation, 6 runs (12 atoms, spin-polarised): from 9 s (300 k-points, 2 steps) to 36 s (150 k-points, 19 steps) on 16 vCPUs (AMD EPYC), summing to 2.3 min.", "r²SCAN single point, 3 runs (12 atoms, spin-polarised): from 13 s (672 k-points) to 34 s (900 k-points) on 16 vCPUs (AMD EPYC), summing to 61 s.", "The learned potential PET-OMat, screening of polarisation-switching paths (12 atoms, 5 paths): 29 s on 4 vCPUs (AMD EPYC).", "Together these used 55 vCPU-minutes."]}}